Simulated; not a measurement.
{"formula": "TiNb2", "space_group": "C2/m", "property": "plasma frequency and Fermi velocity", "method": {"name": "r²SCAN", "program": "The DFT code and BoltzTraP2 26.3.1", "known_error": "In our tests on 28 metals, its plasma frequencies missed the measured ones by 13% in the median and were mostly too high, most of all in the magnets Fe and FeSn, at 1.7 and 2.6 times the measured."}, "notes": ["BoltzTraP2 interpolated the bands from 12232 irreducible k-points. The sums over the Fermi surface are at 300 K, without spin–orbit coupling. The plasma frequency is Drude's, unscreened. All electrons are taken to have one mean free path λ, which isn't calculated. Correlations that make electrons heavier are left out."], "values": {"plasma_frequency_eV": 4.81, "rms_fermi_velocity_1e5_m_per_s": 3.59, "resistivity_times_mean_free_path_1e-16_ohm_m2": 8.28, "lowest_plasma_frequency_eV": 3.69, "highest_plasma_frequency_eV": 5.6, "resistivity_times_mean_free_path_along_best_axis_1e-16_ohm_m2": 5.99, "resistivity_times_mean_free_path_along_worst_axis_1e-16_ohm_m2": 13.5}, "structure": {"cell": {"a": 13.285, "b": 3.349, "c": 4.786, "beta": 94.2}, "sites": [["Ti", "4i", 0.085, 0, 0.2137], ["Nb", "4i", 0.2449, 0, 0.7491], ["Nb", "4i", 0.4213, 0, 0.2757]], "relaxed_in": "r²SCAN", "starting_structure": "a calculated one from the Alexandria database"}, "ground_state": {"method": "r²SCAN", "program": "dft", "energy_above_hull_meV_per_atom": 53, "magnetic_order": "none"}, "notes_on_the_results": {"notes": ["The plasma frequency is 5.60 eV along b, 4.92 at 16° from the normal to the ab plane and 3.69 at 16° from a, with a root mean square of 4.81. On their own k-mesh, these sums have 1.21 states per eV and atom at the Fermi level.", "The resistivity times λ is 5.99 × 10⁻¹⁶ Ω m² along b, 8.23 at 20° from the normal to the ab plane and 13.5 at 20° from a, with a harmonic mean of 8.28."]}, "run_times": {"this_property": ["r²SCAN single point with band energies (6 atoms, 450 k-points, bands at 205 k-points): 20 s on 4 vCPUs (AMD EPYC).", "r²SCAN single point with band energies, 15 runs (6 atoms, 450 k-points): from 8 s (bands at 320 k-points) to 23 s (bands at 2,039 k-points) on 16 vCPUs (AMD EPYC), summing to 3.7 min.", "BoltzTraP2, band interpolation and Boltzmann transport, 3 runs (6 atoms): from 4 s (8 bands, 205 irreducible k-points) to 12 s (9 bands, 1,504 irreducible k-points) on 4 vCPUs (AMD EPYC), summing to 21 s.", "BoltzTraP2, band interpolation and Boltzmann transport, 2 runs (6 atoms, 9 bands): 64 s (4,237 irreducible k-points) and 7.8 min (12,232 irreducible k-points) on 32 vCPUs (AMD EPYC).", "Together these used 5.8 vCPU-hours."]}}